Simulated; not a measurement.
{"formula": "C7H7N3", "space_group": "Pca2_1", "property": "spin–orbit splittings at the band edges", "method": {"name": "r²SCAN with spin–orbit coupling", "program": "dft", "known_error": "In our tests on 11 semiconductors with no atom heavier than tellurium, r²SCAN's split-off energies were typically 5% under the measured ones (in Carrier and Wei, arXiv:cond-mat/0403409), while its gaps are usually too narrow, and its spin splittings have had only one test against measurement (Sakano et al., arXiv:1205.3005)."}, "notes": ["The bands, and so the gap, were made self-consistent with spin–orbit coupling, with no atom moved.", "The remaining notes are on the crystal's structure and ground state.", "In a crystal of molecules, the gap in r²SCAN+rVV10 was typically 35 to 45% narrower than by G₀W₀ in our tests."], "structure": {"cell": {"a": 17.129, "b": 4.69, "c": 7.909}, "sites": [["C", "4a", 0.068, 0.1181, 0], ["C", "4a", 0.0846, 0.339, 0.1178], ["C", "4a", 0.1295, -0.0052, 0.9088], ["C", "4a", 0.161, 0.4303, 0.1365], ["C", "4a", 0.2056, 0.0858, 0.9287], ["C", "4a", 0.2016, 0.4128, 0.5594], ["C", "4a", 0.2218, 0.3073, 0.0422], ["H", "4a", 0.0153, 0.148, 0.403], ["H", "4a", 0.0272, 0.5199, 0.6563], ["H", "4a", 0.0392, 0.6254, 0.2846], ["H", "4a", 0.0485, 0.9228, 0.5589], ["H", "4a", 0.1169, 0.8208, 0.8229], ["H", "4a", 0.1734, 0.6033, 0.2231], ["H", "4a", 0.2524, -0.0111, 0.8569], ["N", "4a", 0.0075, 0.9649, 0.4707], ["N", "4a", 0.0245, 0.4491, 0.217], ["N", "4a", 0.1388, 0.5035, 0.5711]], "relaxed_in": "r²SCAN+rVV10", "starting_structure": "a measured one from the Crystallography Open Database"}, "values": {"r²SCAN_gap_without_the_coupling_eV": 2.58, "r²SCAN_gap_with_the_coupling_eV": 2.58, "valence_top_at": "Γ", "conduction_bottom_at": "Γ", "valence_spin_splitting_meV": 0, "valence_spin_splitting_coefficient_α_eV_Å": "under 0.05", "conduction_spin_splitting_meV": 0, "conduction_spin_splitting_coefficient_α_eV_Å": "under 0.05"}, "ground_state": {"method": "r²SCAN+rVV10", "program": "dft", "energy_above_hull_meV_per_atom": 174, "magnetic_order": "none"}, "notes_on_the_results": {"notes": ["Without the coupling, neither edge is a threefold level that lies clear of the other bands, so no split-off energy is given.", "Spins at the valence edge: the band's two branches lie within 1 meV of each other. Near Γ they have no splitting that is linear in k, or one with a coefficient under 0.05 eV Å.", "Spins at the conduction edge: the band's two branches lie within 1 meV of each other. Near Γ they have no splitting that is linear in k, or one with a coefficient under 0.05 eV Å.", "The remaining notes are on the crystal's structure and ground state.", "Its volume ends 6% smaller and its cell's c ends 8% shorter than in the measured structure from which it began. The calculation leaves out thermal and zero-point expansion."]}, "run_times": {"this_property": ["r²SCAN single point, 2 runs (68 atoms): 14 s (64 k-points) and 19 s (18 k-points) on 16 vCPUs.", "r²SCAN single point with band energies, 2 runs (68 atoms, 18 k-points): 9 s (bands at 4 k-points) and 36 s (bands at 45 k-points) on 16 vCPUs.", "r²SCAN+SOC single point with band energies (68 atoms, 18 k-points, with a search for the band edges over many further k-points): 5.1 min on 16 vCPUs (Intel Xeon).", "Together these used 1.7 vCPU-hours."]}}